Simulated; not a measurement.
{"formula": "MgAuGa", "space_group": "P-62m", "property": "relaxed structure and formation energy", "method": {"name": "r²SCAN", "program": "our DFT code", "known_error": "On alloys and other crystals with few anions or none in our tests, it missed measured formation enthalpies by 0.05 eV per atom and volumes by 1.5% on average."}, "notes": ["A learned potential took the relaxation's first steps, and DFT finished it. No distortion of lower symmetry was looked for, except any that an order of spins or orbitals brings, so the crystal may be unstable against one.", "The values with spin–orbit coupling rest on a further run, with no atom moved. All the others leave it out. In our tests on six compounds, our DFT code and VASP differed by 0.01 eV per atom on average in the coupling's effect on the formation energy.", "The hull is built from a list of measured and predicted phases of these elements, in the same method. Most of those were relaxed by a learned potential and then loosely by DFT, which in a few left the potential's cell as it was.", "In our tests the cohesive energies of 22 transition metals missed by 0.4 eV per atom on average, and a compound carries its elements' errors in proportion.", "The states at the Fermi level are averaged over about 0.1 eV.", "A label such as Au1 counts that element's sites, in the structure's order.", "The formation energy is relative to hcp Mg, fcc Au and α-Ga."], "values": {"formation_energy_eV_per_atom": -0.447, "energy_above_hull_meV_per_atom": 0, "cohesive_energy_eV_per_atom": 3.1, "band_gap_eV": 0.0, "states_at_fermi_level_per_eV_per_atom": 0.27, "unenhanced_sommerfeld_coefficient_mJ_per_K2_per_mol_of_atoms": 0.63, "density_g_per_cm3": 9.11, "volume_Å3_per_atom": 17.68, "magnetic_order": "none", "formation_energy_with_spin_orbit_eV_per_atom": -0.468, "band_gap_with_spin_orbit_eV": 0.0, "states_at_fermi_level_with_spin_orbit_per_eV_per_atom": 0.26, "dimensions_of_bonding": 3, "is_polar": false, "nearest_neighbours_Å": {"Au–Ga": 2.66, "Mg–Au": 2.81}, "neighbours": {"Mg": "5 Au (1 at 2.81 and 4 at 2.85 Å), 6 Ga (2 at 2.99 and 4 at 3.05 Å) and 2 Mg at 3.40 Å", "Au1": "6 Ga at 2.68 Å and 3 Mg at 2.81 Å", "Au2": "3 Ga at 2.66 Å and 6 Mg at 2.85 Å", "Ga": "4 Au (2 at 2.66 and 2 at 2.68 Å) and 6 Mg (2 at 2.99 and 4 at 3.05 Å)"}, "shortest_distances_of_other_pairs_Å": {"Au–Au": 3.4, "Ga–Ga": 3.4}, "lowest_mixture_of_other_formulas": [{"formula": "MgAuGa2", "space_group": "Cmcm", "share_of_atoms": 0.667, "formation_energy_eV_per_atom": -0.314, "structure_is_from": "Alexandria"}, {"formula": "MgAu", "space_group": "Pm-3m", "share_of_atoms": 0.333, "formation_energy_eV_per_atom": -0.61, "structure_is_from": "the Materials Project"}], "energy_above_that_mixture_meV_per_atom": -34}, "measured": ["Measured at an unlisted temperature: a = 7.368 Å and c = 3.374 Å (Smetana et al., Acta Crystallographica C, 2014; COD 2019455). The relaxed volume is 0.3% larger. In the measured cell, the relaxed fractional coordinates put every atom within 0.02 Å of its measured place.", "Measured: volume 17.62 Å³/atom (296 K, diffraction)."], "structure": {"cell": {"a": 7.351, "c": 3.4}, "sites": [["Mg", "3f", 0.3829, 0, 0], ["Au", "1a", 0, 0, 0], ["Au", "2d", "1/3", "2/3", 0.5], ["Ga", "3g", 0.7182, 0, 0.5]], "relaxed_in": "r²SCAN", "before_relaxation": {"source": "a measured one from the Crystallography Open Database", "space_group": "P-62m", "cell": {"a": 7.368, "c": 3.374}, "sites": [["Mg", "3f", 0.3848, 0, 0], ["Au", "1a", 0, 0, 0], ["Au", "2d", "1/3", "2/3", 0.5], ["Ga", "3g", 0.7184, 0, 0.5]]}}, "notes_on_the_results": {"notes": ["Another structure of this formula, one built by analogy with a form of CaAuGa, in space group Pnma, lies 5 meV per atom above the crystal, which counts as a tie, and its volume is about 2% larger.", "The relaxed crystal is itself among the listed phases, one from the Materials Project, and the Materials Project or the COD lists a sample in its space group.", "No lower state came from starting with parallel spins."]}, "run_times": {"relaxation_and_ground_state": ["Our DFT code, r²SCAN single point, 5 runs (9 atoms): from 8 s (275 k-points, light settings) to 93 s (275 k-points, spin-polarised, light settings) on 4 vCPUs, summing to 3.0 min.", "Our DFT code, r²SCAN relaxation (9 atoms, 275 k-points, 5 steps): 55 s on 4 vCPUs (Intel Xeon 6975P-C).", "Our DFT code, r²SCAN single point with band energies (9 atoms, 324 k-points, bands at 140 k-points): 38 s on 4 vCPUs (Intel Xeon 6975P-C).", "Our DFT code, r²SCAN single point with density of states (9 atoms, 144 k-points, 1,152-point k-mesh for the density of states): 40 s on 4 vCPUs (Intel Xeon Platinum 8488C).", "Our DFT code, r²SCAN+SOC single point with density of states (9 atoms, 144 k-points, 1,152-point k-mesh for the density of states): 39 s on 16 vCPUs (AMD EPYC).", "Together these used 31 vCPU-minutes."]}}